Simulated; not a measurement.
{"formula": "C8H12O2", "space_group": "P-1", "property": "orbital make-up of the electronic states", "method": {"name": "r²SCAN+rVV10, with Löwdin's projections of the states", "program": "our DFT code", "known_error": "In our tests on 61 crystals, our DFT code and VASP agreed within 0.05 eV on a centre and 1 point on a share nine times in ten, but another choice of orbitals often changes a share by 10 to 60% of itself, and typically moves a centre by 0.1 eV, or by 0.3 for an early metal's d and 0.7 for a metal's p."}, "notes": ["Our DFT code projects the states on free atoms' orbitals, made orthogonal by Löwdin's method, and our own script averages over energy, so counts and shares are approximate.", "A shell's centre is the mean energy of the middle 80% of its filled states, over all its element's atoms, and its marks are the means around their 10% and 90% points. Its count includes its share of the bonds, so a formally empty shell has one too.", "What a shell has below the lowest energy that is counted, as in the 2s bands of N, O and F, is left out, so its count can be short.", "Energies are from the valence-band top, and states are counted down to −12 eV. A shell may have gaps between its marks, so its centre is a mean and needn't be a level. Weight in a distant band can pull a mark far out, and the centre too.", "The shares of the highest filled and the lowest empty state are means over any states that are degenerate with them. Those within 0.3 eV can differ, since a flatter band nearby can outweigh that state.", "The rest of the states lies in shells that aren't named, such as most elements' outer s, or in no orbital, as between the atoms.", "The remaining notes are on the crystal's structure and ground state.", "In a crystal of molecules, the gap in r²SCAN+rVV10 was typically 35 to 45% narrower than by G₀W₀ in our tests."], "values": {"filled_shells": {"C 2p": {"electrons_per_atom": 2.9, "centre_eV": -3.28, "lower_mark_eV": -7.6, "upper_mark_eV": -0.8}, "H 1s": {"electrons_per_atom": 0.7, "centre_eV": -4.11, "lower_mark_eV": -9.2, "upper_mark_eV": -0.9}, "O 2p": {"electrons_per_atom": 4.7, "centre_eV": -3.34, "lower_mark_eV": -7.8, "upper_mark_eV": -0.3}}, "shares_within_0.3_eV_of_the_valence_band_top_percent": {"O 2p": 59, "C 2p": 31, "H 1s": 8, "the rest": 2}, "shares_within_0.3_eV_of_the_conduction_band_bottom_percent": {"C 2p": 55, "O 2p": 30, "H 1s": 6, "the rest": 9}, "shares_of_the_highest_filled_state_percent": {"O 2p": 62, "C 2p": 29, "H 1s": 6, "the rest": 3}, "shares_of_the_lowest_empty_state_percent": {"C 2p": 54, "O 2p": 30, "H 1s": 7, "the rest": 9}}, "structure": {"cell": {"a": 5.751, "b": 5.909, "c": 10.495, "alpha": 102.11, "beta": 90.21, "gamma": 94.5}, "sites": [["C", "2i", 0.0243, 0.4865, 0.3165], ["C", "2i", 0.0556, 0.6767, 0.2369], ["C", "2i", 0.179, 0.8783, 0.3371], ["C", "2i", 0.237, 0.5718, 0.1362], ["C", "2i", 0.285, 0.4958, 0.3522], ["C", "2i", 0.3391, 0.7539, 0.4156], ["C", "2i", 0.3571, 0.7556, 0.0756], ["C", "2i", 0.3942, 0.45, 0.2166], ["H", "2i", 0.0444, 0.6815, 0.7416], ["H", "2i", 0.05, 0.9713, 0.3992], ["H", "2i", 0.0855, 0.4638, 0.5989], ["H", "2i", 0.0999, 0.2785, 0.8086], ["H", "2i", 0.1438, 0.4456, 0.058], ["H", "2i", 0.2766, 1.0053, 0.2918], ["H", "2i", 0.2961, 0.7883, 0.519], ["H", "2i", 0.3042, 0.9661, 0.9645], ["H", "2i", 0.3342, 0.3778, 0.4129], ["H", "2i", 0.3861, 0.2642, 0.1742], ["H", "2i", 0.4238, 0.4819, 0.7809], ["H", "2i", 0.5237, 0.8089, 0.4088], ["O", "2i", 0.217, 0.8391, 0.0002], ["O", "2i", 0.4369, 0.1709, 0.9037]], "relaxed_in": "r²SCAN+rVV10", "starting_structure": "a measured one from the Crystallography Open Database"}, "ground_state": {"method": "r²SCAN+rVV10", "program": "our DFT code", "energy_above_hull_meV_per_atom": 105, "magnetic_order": "none"}, "notes_on_the_results": {"notes": ["The remaining notes are on the crystal's structure and ground state.", "Its volume ends 7% smaller than in the measured structure from which it began. The calculation leaves out thermal and zero-point expansion."]}, "run_times": {"this_property": ["Our DFT code, r²SCAN+rVV10 single point with density of states (44 atoms, 75 k-points, 600-point k-mesh for the density of states): 71 s on 16 vCPUs (AMD EPYC)."]}}